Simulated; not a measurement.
{"formula": "C5H8ClN5O6", "space_group": "P-1", "property": "Bader charges", "method": {"name": "r²SCAN+rVV10, with Bader's analysis of the density", "program": "our DFT code", "known_error": "In our tests on over 100 crystals, our DFT code's and VASP's mean charges of an element differed by 0.01 e in the median, and by about 0.3 e at most, in perchlorates, where our DFT code's match a calculation with all the electrons."}, "notes": ["Sites are numbered by element in the order of the structure's list, and are given only where an element's atoms differ by 0.05 e or more.", "A Bader charge is not an oxidation state: in a salt it's usually smaller, and in an alloy it also counts how the atoms share the space.", "Our own script averages the atoms' charges, and gives any maximum of the density on a bond between two like atoms of a non-metal or metalloid to those atoms.", "The remaining notes are on the crystal's structure and ground state.", "In a crystal of molecules, the gap in r²SCAN+rVV10 was typically 35 to 45% narrower than by G₀W₀ in our tests."], "values": {"mean_charges_e": {"C": 1.24, "H": 0.48, "O": -1.12, "N": -1.33, "Cl": 3.32}, "charges_of_unlike_sites_e": {"C1": 0.38, "C2": 1.86, "C3": 1.17, "C4": 1.45, "C5": 1.34, "H1": 0.5, "H2": 0.21, "H3": 0.51, "H4": 0.53, "H5": 0.5, "H6": 0.5, "H7": 0.52, "H8": 0.56, "O1": -1.05, "O2": -1.24, "O3": -1.26, "O4": -1.06, "O5": -1.05, "O6": -1.05}, "mean_basin_volumes_Å3": {"C": 6.2, "H": 2.8, "O": 15.9, "N": 14.1, "Cl": 5.3}}, "structure": {"cell": {"a": 4.772, "b": 9.715, "c": 9.907, "alpha": 99.76, "beta": 96.39, "gamma": 90.96}, "sites": [["C", "2i", 0.0029, 0.4315, 0.1968], ["C", "2i", 0.0728, 0.2698, 0.5345], ["C", "2i", 0.1012, 0.2557, 0.0386], ["C", "2i", 0.1218, 0.4966, 0.6895], ["C", "2i", 0.2205, 0.479, 0.1288], ["H", "2i", 0.0517, 0.9126, 0.5924], ["H", "2i", 0.0961, 0.1549, 0.9735], ["H", "2i", 0.1486, 0.6675, 0.2998], ["H", "2i", 0.21, 0.7709, 0.837], ["H", "2i", 0.2461, 0.8686, 0.4538], ["H", "2i", 0.3335, 0.2367, 0.3821], ["H", "2i", 0.3851, 0.394, 0.498], ["H", "2i", 0.4194, 0.3655, 0.9604], ["O", "2i", 0.0842, 0.99, 0.2257], ["O", "2i", 0.3036, 0.5486, 0.6317], ["O", "2i", 0.3447, 0.5967, 0.1462], ["O", "2i", 0.4444, 0.8998, 0.0932], ["O", "2i", 0.4867, 0.0765, 0.663], ["O", "2i", 0.4975, 0.875, 0.7682], ["N", "2i", 0.0104, 0.3598, 0.6469], ["N", "2i", 0.0611, 0.7071, 0.8632], ["N", "2i", 0.0821, 0.8471, 0.5047], ["N", "2i", 0.274, 0.3633, 0.0311], ["N", "2i", 0.2856, 0.2991, 0.4687], ["Cl", "2i", 0.3874, 0.9827, 0.2203]], "relaxed_in": "r²SCAN+rVV10", "starting_structure": "a measured one from the Crystallography Open Database"}, "ground_state": {"method": "r²SCAN+rVV10", "program": "our DFT code", "energy_above_hull_meV_per_atom": 415, "magnetic_order": "none"}, "run_times": {"this_property": ["Our DFT code, r²SCAN+rVV10 single point with Bader charges (50 atoms, 96 k-points): 55 s on 16 vCPUs (Intel Xeon)."]}}